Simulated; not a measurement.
{"title": "Later ligand exchange, on amorphous SiO₂ with 4.1 OH per nm²: first Zr(NMe₂)₄ binds at O–H and loses NMe₂ as HNMe₂; and in this step the grafted group loses NMe₂ as HNMe₂ to another O–H", "sort": "later ligand exchange", "process": "Steps of this sort occur in a precursor's half-cycle of atomic layer deposition. These molecules and this surface are one of many combinations that were calculated for comparison, and need not be a working process.", "equation": "O–H* + O–Zr(NMe₂)₃* → (O)₂Zr(NMe₂)₂* + HNMe₂", "notation": "A star marks what is bound to the surface. The atoms before a grafted atom count the surface's hydrogens that its ligands have taken, and it may be bonded to more. NMe₂ is dimethylamido.", "surface": "amorphous SiO₂ with 4.1 OH per nm², carrying the product of O–H* + Zr(NMe₂)₄ → O–Zr(NMe₂)₃* + HNMe₂. Its Zr atom is bonded to one O of the face's own", "molecules": ["Zr(NMe₂)₄, tetrakis(dimethylamido)zirconium (TDMAZ)", "HNMe₂, dimethylamine"], "series": [{"series": "on several surfaces: first Zr(NMe₂)₄ binds at X–H and loses NMe₂ as HNMe₂; and in this step the grafted group loses NMe₂ as HNMe₂ to another X–H", "what_changes": "the surface", "here": "amorphous SiO₂ with 4.1 OH per nm²"}, {"series": "on amorphous SiO₂ with 4.1 OH per nm²: first M(NMe₂)₄ binds at O–H and loses NMe₂ as HNMe₂; and in this step the grafted group loses NMe₂ as HNMe₂ to another O–H", "what_changes": "the central atom M", "here": "Zr"}, {"series": "on amorphous SiO₂ with 4.1 OH per nm²: first ZrL₄ binds at O–H and loses L as HL; and in this step the grafted group loses L as HL to another O–H", "what_changes": "the ligand L", "here": "NMe₂"}, {"series": "on amorphous SiO₂ with 4.1 OH per nm²: first a precursor of Zr binds at O–H and loses NMe₂ as HNMe₂; and in this step the grafted group loses NMe₂ as HNMe₂ to another O–H", "what_changes": "the rest of the precursor", "here": "Zr(NMe₂)₄"}, {"series": "on amorphous SiO₂ with 4.1 OH per nm²: Zr(NMe₂)₄ loses one NMe₂ after another, the first as it arrives from the gas", "what_changes": "the number of ligands already lost", "here": 1}], "method": {"slab": "The slab was cut from a glass that the learned potential PET-MAD-S 1.6 quenched from the melt, and that r²SCAN+rVV10 relaxed to zero stress. Its lower part is held, and the cut bonds there are capped with H or OH. That potential chose which silanols to condense, and annealed the top, and r²SCAN+rVV10 then chose among several forms. This is one patch of 1.5 nm² of one glass, whose sites differ from each other and from other patches'. It has strained small rings, and hollows about 5 Å deep. The first exchange was kept to silanols with another Si's within 3.2 Å, so that a second is in reach. For this record DFT relaxed all but the 34 held atoms of the slab's 128 (ZrSi₂₉C₆H₂₉N₃O₆₀), in a periodic cell of 12.05 by 12.04 Å at 91° (1.45 nm²) that is 27.5 Å high.", "dft": "Plane-wave PAW DFT in our DFT code, with a cutoff of 540 eV (around which the plane waves fade out), the Γ point alone, Gaussian smearing of 0.01 eV and a dipole correction. Each gas is one molecule in a box, at the same cutoff. Structures were converged on r²SCAN+rVV10's own forces, to 0.03 eV/Å unless a doubt says otherwise, by our optimiser, in which a learned potential only chooses the next point. Each energy is then a single point with a search for lower electronic states, magnetic ones included. The values in HSE06-D3(BJ), rev-vdW-DF2, RPBE and ωB97M-V are such single points on r²SCAN+rVV10's structures, and not those methods' own minima or saddles. RPBE has no dispersion term, so can put a state that dispersion binds, as it does a large adsorbed molecule, far too high.", "search": "Paths were searched with the potential PET-MAD (PET-MAD-S 1.6, learned from r²SCAN without spin), with D3(BJ) added. From 6 choices of reacting atoms it relaxed 224 poses with the bonds half made, tried to climb from 32 of them to saddles, and drove the bonds from 20 other starts, and found 21 paths, repeats included. A second learned potential made 186 further searches for saddles. 6 of the lowest paths were then tried in DFT. The record gives one that runs downhill from the gas if there is one, and otherwise the lowest, preferring those without side reactions. Each saddle has a negative curvature in DFT, and was followed down on both sides. A lower path, or another reaction altogether, may exist.", "zero_point_terms": "They are harmonic, from the vibrations of 18 atoms at and around the reacting bonds, with all the others held. Each is for r²SCAN+rVV10's own states, and needn't suit a method whose value is between others.", "warnings": "The optimiser's points go through the program's interface for dynamics, which can warn of a trajectory's energy whenever the search jumps to an unrelated structure. A real change of electronic state at a given structure shows against its single point, and is then listed as a doubt."}, "known_errors": ["This sort of step missed our check against measurements. Against 4 measured apparent activation energies, of silanes with silica's OH and of water with Al–CH₃, with zero-point terms added, r²SCAN+rVV10 was off by 0.27 eV on average (31% of their mean size), and too low in 2. On the same structures the error was 0.26 eV (30%) in HSE06-D3(BJ), 0.28 eV (33%) in rev-vdW-DF2, 0.48 eV (56%) in RPBE. Of 5 differences over 0.3 eV between those cases, r²SCAN+rVV10 had the right sign in 3, and was off by 0.45 eV (55%) on average. One reference was measured in supercritical CO₂, and one is our slope through two measured rates. No barrier of a metal precursor, or on a nitride, was checked. As a rough test of energies, one molecule's ligand exchanges in r²SCAN+rVV10 released this share of a whole cycle's measured heat, which includes the film's condensation: 72% for Al₂O₃.", "In 97 random steps of this kind, searched with one potential, a second search with twice the tries found a path more than 0.1 eV lower, or one with no barrier, in 16, where barriers averaged 0.9 eV. Three slower ones hadn't ended, and neither search can find a mechanism that wasn't among its routes.", "On our structures, mostly of non-metals, VASP's single points repeated 133 of r²SCAN+rVV10's barriers to 0.008 eV on average (1% of their mean size), and 159 reaction energies to 0.012 eV (1%). A finer k-mesh moved such values by under 0.01 eV on average (under 1%), and by 0.17 eV at most.", "Energies are electronic ones, extrapolated to no smearing, with no zero-point, thermal or entropy terms and no spin–orbit coupling. They hold for this slab and coverage, and the slab's size wasn't varied for this case."], "doubts": ["Some of these results are doubtful; see the notes after them."], "reacting_bonds": {"site_and_mechanism": "at an OH bonded to one Si, with that group's own hydrogen", "bonds_to_form": ["H93–N103", "Zr101–O92"], "bonds_to_break": ["O92–H93"], "bonds_free_to_break_or_stay": ["Zr101–N103"]}, "outcome": "One saddle was found on the path. The path's largest rise is from the path's end to the products apart.", "values": [{"quantity": "barrier", "definition": "The energy of the saddle less that of the surface before the step.", "eV": {"r²SCAN+rVV10": 0.1, "HSE06-D3(BJ)": 0.16, "rev-vdW-DF2": 0.12, "RPBE": 0.31, "ωB97M-V": 0.19}, "agreement": "The slab's 4 methods with dispersion span 0.09 eV.", "zero_point_term_to_add_eV": {"r²SCAN+rVV10": -0.08}}, {"quantity": "reverse barrier, with further reactions", "definition": "The energy of the saddle less that of the path's end. It isn't that of the equation as written, since other bonds have changed too (in the path's end, H97–N121 formed).", "eV": {"r²SCAN+rVV10": 1.86, "HSE06-D3(BJ)": 1.82, "rev-vdW-DF2": 1.78, "RPBE": 1.36, "ωB97M-V": 2.05}, "agreement": "The slab's 4 methods with dispersion span 0.27 eV, or 15% of r²SCAN+rVV10's value.", "zero_point_term_to_add_eV": {"r²SCAN+rVV10": -0.21}}, {"quantity": "largest rise, with further reactions", "definition": "Each method's own largest rise from one state to a later one, between the reactants and the products, among the states that it calculated. In r²SCAN+rVV10 it's from the path's end to the products apart. It isn't that of the equation as written, since other bonds have changed too (in the surface after the step, H97–N121 formed; in the path's end, H97–N121 formed).", "eV": {"r²SCAN+rVV10": 0.7, "HSE06-D3(BJ)": 0.78, "rev-vdW-DF2": 0.73, "RPBE": 0.31, "ωB97M-V": 0.66}, "agreement": "The slab's 4 methods with dispersion span 0.12 eV, or 17% of r²SCAN+rVV10's value.", "zero_point_term_to_add_eV": {"r²SCAN+rVV10": -0.07}}, {"quantity": "reaction energy, with further reactions", "definition": "The energy of the products apart less that of the surface before the step. It's negative where the step releases energy. The surface after was relaxed from this path's end, and may not be in its lowest form. It isn't that of the equation as written, since other bonds have changed too (in the surface after the step, H97–N121 formed).", "eV": {"r²SCAN+rVV10": -1.07, "HSE06-D3(BJ)": -0.88, "rev-vdW-DF2": -0.93, "RPBE": -1.03, "ωB97M-V": -1.2}, "agreement": "The slab's 4 methods with dispersion agree on the sign, and span 0.32 eV, or 30% of r²SCAN+rVV10's value. RPBE, without dispersion, has the same sign as r²SCAN+rVV10.", "zero_point_term_to_add_eV": {"r²SCAN+rVV10": 0.06}}, {"quantity": "reaction energy to the lowest product found", "definition": "The same equation's energy, to the lowest product of a separate search over sites and conformers, which a learned potential proposed and DFT relaxed. No path to that product was calculated. This case's series take this value. Its route or site, before it relaxed: at an OH bonded to one Si, with that group's own hydrogen. In it O92 is bonded to Si71 and Zr101; Zr101 is bonded to N112, N121, O92, O100 and C120.", "eV": {"r²SCAN+rVV10": -0.18, "HSE06-D3(BJ)": -0.19, "rev-vdW-DF2": -0.2, "RPBE": -0.57, "ωB97M-V": -0.24}, "agreement": "The slab's 4 methods with dispersion agree on the sign, and span 0.06 eV, or 33% of r²SCAN+rVV10's value. RPBE, without dispersion, has the same sign as r²SCAN+rVV10."}, {"quantity": "reaction energy before anything leaves, with further reactions", "definition": "The energy of the path's end less that of the surface before the step. It isn't that of the equation as written, since other bonds have changed too (in the path's end, H97–N121 formed).", "eV": {"r²SCAN+rVV10": -1.77, "HSE06-D3(BJ)": -1.66, "rev-vdW-DF2": -1.66, "RPBE": -1.05, "ωB97M-V": -1.86}, "agreement": "The slab's 4 methods with dispersion agree on the sign, and span 0.20 eV, or 11% of r²SCAN+rVV10's value. RPBE, without dispersion, has the same sign as r²SCAN+rVV10.", "zero_point_term_to_add_eV": {"r²SCAN+rVV10": 0.13}}, {"quantity": "desorption energy of what leaves, with further reactions", "definition": "The energy of the products apart less that of the path's end. It includes the surface's relaxation afterwards, and no barrier to it was searched for. It isn't that of the equation as written, since other bonds have changed too (in the surface after the step, H97–N121 formed; in the path's end, H97–N121 formed).", "eV": {"r²SCAN+rVV10": 0.7, "HSE06-D3(BJ)": 0.78, "rev-vdW-DF2": 0.73, "RPBE": 0.03, "ωB97M-V": 0.66}, "agreement": "The slab's 4 methods with dispersion agree on the sign, and span 0.12 eV, or 17% of r²SCAN+rVV10's value.", "zero_point_term_to_add_eV": {"r²SCAN+rVV10": -0.07}}], "rate_constants": {"about": "log₁₀ of rates in s⁻¹ over one saddle at one site, by harmonic transition-state theory. Each takes its method's energies, and r²SCAN+rVV10's quantum vibrations of the atoms that the zero-point terms cover, with those under 50 cm⁻¹ raised to that. The spread is that of the methods with dispersion. It isn't the whole error, since tunnelling, other paths, anharmonic motion and the other atoms' entropy are left out. None is given where a barrier is too low for the theory, or from a molecule that the method binds by under 3kT. They haven't been checked against measurements, and aren't rates of growth or etching.", "tables": [{"of": "From the surface before the step over the saddle. Another stretch of the step rises by more than this barrier, so the whole step can be slower.", "rates": [{"celsius": 100, "log10_per_second": {"r²SCAN+rVV10": null, "HSE06-D3(BJ)": 11.5, "rev-vdW-DF2": 11.9, "RPBE": 9.4, "ωB97M-V": 11.0}}, {"celsius": 200, "log10_per_second": {"r²SCAN+rVV10": null, "HSE06-D3(BJ)": 11.7, "rev-vdW-DF2": null, "RPBE": 10.1, "ωB97M-V": 11.4}}, {"celsius": 300, "log10_per_second": {"r²SCAN+rVV10": null, "HSE06-D3(BJ)": 11.9, "rev-vdW-DF2": null, "RPBE": 10.5, "ωB97M-V": 11.6}}, {"celsius": 400, "log10_per_second": {"r²SCAN+rVV10": null, "HSE06-D3(BJ)": 12.0, "rev-vdW-DF2": null, "RPBE": 10.9, "ωB97M-V": 11.7}}]}]}, "states": {"about": "All of these are r²SCAN+rVV10's, unless a key names another method. An atom's number is its place in the cell, and a bonded neighbour is any atom within about 1.3 times the sum of the covalent radii, which at a saddle can be a mere contact. Energies count from the surface before the step, with any arriving gas far away. An imaginary wavenumber is from DFT's curvature along a direction that the optimiser's model gave, so its size is a lower limit. Stiff vibrations are the harmonic ones above 1300 cm⁻¹, of the atoms around the reacting bonds alone. A slab's gap and edges are those of the whole thin slab at its k-points, surface states and underside included, so they aren't the material's own. Where a molecule has no bound empty level, its LUMO is a state of its box. The dipole is the whole cell's, and is positive where its positive end is on top.", "in_order": [{"state": "the surface before the step", "is": "a minimum", "energy_eV": 0.0, "lengths_Å": {"H93–N103": 1.84, "Zr101–O92": 4.0, "O92–H93": 0.99, "Zr101–N103": 2.07}, "bonded_neighbours_Å": {"O92": "H93 0.99, Si71 1.60", "H93": "O92 0.99", "Zr101": "N121 2.02, N112 2.02, N103 2.07, O100 2.06", "N103": "C102 1.46, C104 1.46, Zr101 2.07"}, "bader_charges_e": {"O92": -1.49, "H93": 0.62, "Zr101": 2.4, "N103": -1.27}, "gap_eV": {"r²SCAN+rVV10": 3.92, "HSE06-D3(BJ)": 4.77}, "band_edges_from_the_vacuum_eV": {"r²SCAN+rVV10": {"highest_filled": -5.2, "lowest_empty": -1.28}, "HSE06-D3(BJ)": {"highest_filled": -5.82, "lowest_empty": -1.05}}, "dipole_e_Å": 0.06}, {"state": "the path's start", "is": "a minimum", "energy_eV": 0.0, "lengths_Å": {"H93–N103": 1.73, "Zr101–O92": 3.81, "O92–H93": 1.0, "Zr101–N103": 2.07}}, {"state": "the saddle", "is": "a saddle", "energy_eV": 0.1, "lengths_Å": {"H93–N103": 1.45, "Zr101–O92": 2.94, "O92–H93": 1.09, "Zr101–N103": 2.15}, "angles_deg": {"O92–H93–N103": 156, "Zr101–N103–H93": 87, "H93–O92–Zr101": 58, "N103–Zr101–O92": 56}, "imaginary_wavenumber_per_cm": 157, "bonded_neighbours_Å": {"O92": "H93 1.09, Si71 1.60", "H93": "O92 1.09", "Zr101": "N112 2.02, N121 2.02, N103 2.15, O100 2.04, C104 2.87", "N103": "C102 1.46, C104 1.46, Zr101 2.15"}, "bader_charges_e": {"O92": -1.53, "H93": 0.6, "Zr101": 2.42, "N103": -1.25}, "gap_eV": {"r²SCAN+rVV10": 3.91, "HSE06-D3(BJ)": 4.89}, "dipole_e_Å": 0.03}, {"state": "the path's end", "is": "a minimum", "energy_eV": -1.77, "lengths_Å": {"H93–N103": 1.02, "Zr101–O92": 2.01, "O92–H93": 3.37, "Zr101–N103": 2.39}, "bonded_neighbours_Å": {"O92": "Si71 1.62, Zr101 2.01", "H93": "N103 1.02", "Zr101": "O100 1.98, O92 2.01, N112 2.02, N121 2.31, N103 2.39", "N103": "H93 1.02, C104 1.48, C102 1.48, Zr101 2.39"}, "bader_charges_e": {"O92": -1.5, "H93": 0.39, "Zr101": 2.55, "N103": -1.13}, "gap_eV": {"r²SCAN+rVV10": 4.3, "HSE06-D3(BJ)": 5.34}, "dipole_e_Å": 0.29, "other_bonds_since_the_reactants": "H97–N121 formed, and O96–H97 parted"}, {"state": "the surface after the step", "is": "a minimum", "lengths_Å": {"Zr101–O92": 2.02}, "stiff_vibrations_per_cm": [1478, 3257], "bonded_neighbours_Å": {"O92": "Si71 1.61, Zr101 2.02", "Zr101": "O100 2.01, O92 2.02, O96 2.16, N112 2.06, N121 2.29"}, "bader_charges_e": {"O92": -1.51, "Zr101": 2.58}, "gap_eV": {"r²SCAN+rVV10": 3.95, "HSE06-D3(BJ)": 4.8}, "band_edges_from_the_vacuum_eV": {"r²SCAN+rVV10": {"highest_filled": -5.07, "lowest_empty": -1.12}, "HSE06-D3(BJ)": {"highest_filled": -5.68, "lowest_empty": -0.88}}, "dipole_e_Å": 0.29, "other_bonds_since_the_reactants": "O96–Zr101 and H97–N121 formed, and O96–H97 parted"}, {"state": "the leaving gas", "is": "a molecule of C₂H₇N", "lengths_Å": {"H93–N103": 1.01}, "bonded_neighbours_Å": {"H93": "N103 1.01", "N103": "H93 1.01, C102 1.45, C104 1.45"}, "bader_charges_e": {"H93": 0.34, "N103": -1.03}, "homo_lumo_gap_eV": {"r²SCAN+rVV10": 5.15, "HSE06-D3(BJ)": 5.61}}]}, "structures": {"about": "Positions in Å of the reacting groups and the atoms that hold them, with the vacuum along +z. The slab is periodic in its plane, so two bonded atoms may be printed a cell apart. The minima and saddles are r²SCAN+rVV10's.", "the path's start": "Si71 10.33 0.69 14.49; O92 11.26 0.77 15.80; H93 11.84 1.55 16.02; O100 11.20 5.27 15.75; Zr101 11.93 4.20 17.31; C102 14.07 2.45 15.56; N103 13.07 2.61 16.61; C104 13.42 1.90 17.83; H105 14.12 1.40 15.23; H106 13.81 3.06 14.70; H107 15.07 2.73 15.90; H108 12.78 2.23 18.67; H109 14.46 2.07 18.13; H110 13.25 0.82 17.74; N112 13.08 5.47 18.39; N121 10.31 3.59 18.36", "the saddle": "Si71 10.32 0.79 14.53; O92 11.19 1.11 15.83; H93 12.22 1.49 15.85; O100 11.23 5.11 15.67; Zr101 11.88 3.71 17.00; C102 14.51 2.45 15.52; N103 13.34 2.26 16.35; C104 13.65 1.53 17.58; H105 14.90 1.49 15.16; H106 14.26 3.06 14.64; H107 15.32 2.95 16.06; H108 12.79 1.53 18.26; H109 14.50 1.98 18.11; H110 13.88 0.48 17.37; N112 13.00 4.83 18.25; N121 10.31 3.19 18.15", "the path's end": "Si71 10.26 0.93 14.55; O92 11.16 1.41 15.81; H93 13.73 3.00 14.33; O100 11.64 5.04 15.70; Zr101 11.78 3.21 16.45; C102 14.82 4.08 15.65; N103 13.88 2.98 15.34; C104 14.51 1.68 15.66; H105 15.75 3.98 15.08; H106 14.36 5.04 15.42; H107 15.06 4.05 16.71; H108 13.83 0.87 15.40; H109 14.71 1.64 16.73; H110 15.45 1.55 15.12; N112 12.74 3.10 18.22; N121 9.78 3.64 17.51"}, "notes_on_the_results": {"doubts": ["By the path's end, H97–N121 formed, and O96–H97 parted too. The equation doesn't show that, and the energies include it.", "The step draws O96 and O92, which are to hold Zr101, from 5.2 to 3.3 Å apart. Its energies include any strain of that, and may be far lower at a closer pair."]}, "run_times": ["search for the lowest product with the learned potential PET-MAD and D3(BJ), 2 runs (128 to 138 atoms): 1,005 to 1,093 s each on 16 vCPUs (AMD EPYC).", "first guesses at the step's saddles with the learned potential PET-MAD and D3(BJ), 2 runs (128 to 138 atoms): 968 to 1,034 s each on 16 vCPUs (AMD EPYC).", "relaxations with a learned potential, and not DFT, 2 runs (118 to 128 atoms): 13 to 94 s each on one shared H100.", "checks of the proposed structures with the learned potential PET-MAD and D3(BJ), 3 runs (128 to 138 atoms): 70 to 357 s each on 8 vCPUs (AMD EPYC, Intel Xeon).", "r²SCAN+rVV10 relaxation in our DFT code, with the learned potential PET-MAD choosing the steps, 12 runs (101 to 128 atoms): 30 to 336 s each on 16 vCPUs (AMD EPYC, Intel Xeon).", "r²SCAN+rVV10 single point in our DFT code, with a search for lower electronic states, 15 runs (101 to 128 atoms): 40 to 147 s each on 16 vCPUs (AMD EPYC).", "r²SCAN+rVV10 relaxation of a molecule in our DFT code, with the learned potential PET-MAD choosing the steps (37 atoms): 56 s on 16 vCPUs (AMD EPYC).", "r²SCAN+rVV10 single point of a molecule in our DFT code, with a search for lower electronic states (37 atoms): 48 s on 16 vCPUs (AMD EPYC).", "search for the step's paths with the learned potential PET-MAD and D3(BJ) (128 atoms): 4,472 s on 16 vCPUs (Intel Xeon).", "searches for saddles and their ends with a learned potential, and not DFT, 3 runs (128 atoms): 32 to 212 s each on one shared H100.", "turning groups about their bonds, with no energies: 3 s on 4 vCPUs (AMD EPYC).", "r²SCAN+rVV10 search for saddles and their ends in our DFT code, with the learned potential PET-MAD choosing the steps (128 atoms): 1,559 s on 16 vCPUs (AMD EPYC).", "r²SCAN+rVV10 relaxation of a molecule in our DFT code, with the learned potential PET-MAD choosing the steps, 2 runs (10 atoms): 21 to 36 s each on 8 vCPUs (AMD EPYC).", "r²SCAN+rVV10 single point of a molecule in our DFT code, with a search for lower electronic states, 2 runs (10 atoms): 19 to 36 s each on 8 vCPUs (AMD EPYC).", "rev-vdW-DF2 single point in our DFT code, with a search for lower electronic states, 2 runs (118 to 128 atoms): 49 to 65 s each on 16 vCPUs (AMD EPYC).", "RPBE single point in our DFT code, with a search for lower electronic states, 2 runs (118 to 128 atoms): 36 to 40 s each on 16 vCPUs (AMD EPYC).", "HSE06-D3(BJ) single point in our DFT code, with a search for lower electronic states, 2 runs (118 to 128 atoms): 13 to 15 s each on one H200.", "ωB97M-V single point in our DFT code, with a search for lower electronic states, 2 runs (118 to 128 atoms): 26 to 29 s each on one H200.", "rev-vdW-DF2 single point of a molecule in our DFT code, with a search for lower electronic states (10 atoms): 15 s on 8 vCPUs (AMD EPYC).", "RPBE single point of a molecule in our DFT code, with a search for lower electronic states (10 atoms): 8 s on 8 vCPUs (AMD EPYC).", "HSE06-D3(BJ) single point of a molecule in our DFT code, with a search for lower electronic states (10 atoms): 19 s on 8 vCPUs (AMD EPYC).", "ωB97M-V single point of a molecule in our DFT code, with a search for lower electronic states (10 atoms): 45 s on 8 vCPUs (AMD EPYC).", "rev-vdW-DF2 single points on 3 structures in our DFT code, with a search for lower electronic states (128 atoms): 160 s on 16 vCPUs (AMD EPYC).", "RPBE single points on 3 structures in our DFT code, with a search for lower electronic states (128 atoms): 98 s on 16 vCPUs (AMD EPYC).", "HSE06-D3(BJ) single points on 3 structures in our DFT code, with a search for lower electronic states (128 atoms): 41 s on one H200.", "ωB97M-V single points on 3 structures in our DFT code, with a search for lower electronic states (128 atoms): 75 s on one H200.", "r²SCAN+rVV10 force constants by finite differences in our DFT code, 4 runs (118 to 128 atoms): 642 to 1,395 s each on 16 vCPUs (Intel Xeon).", "r²SCAN+rVV10 force constants by finite differences in our DFT code (10 atoms): 179 s on 8 vCPUs (AMD EPYC)."]}